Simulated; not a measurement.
{"formula": "YMn2B6", "space_group": "Immm", "property": "magnetic moments under pressure", "method": {"name": "r²SCAN, from cells of slightly less and more volume with the shape and atoms relaxed, at 0 K", "program": "dft", "known_error": "In our tests of r²SCAN on three strongly magnetic metals, the net moment's fall with pressure was within 12% of the measured one in two of them, but three times too small in YFe₂, and in 29 crystals whose d ln m/d ln V was 1 or more, another meta-GGA found no magnetic order in half, and typically differed by a factor of two in the rest."}, "notes": ["The remaining notes are on the crystal's structure and ground state.", "r²SCAN can give a metal moments that are too large, or that the real one lacks, and can choose the wrong order."], "structure": {"cell": {"a": 3.101, "b": 6.425, "c": 8.238}, "sites": [["Y", "2a", 0, 0, 0], ["Mn", "4j", 0.5, 0, 0.3445], ["B", "4h", 0, 0.1423, 0.5], ["B", "8l", 0, 0.2354, 0.3033]], "relaxed_in": "r²SCAN", "starting_structure": "a calculated one from the Open Quantum Materials Database"}, "values": {"log_moment_slope_with_log_volume": 2.11, "hydrostatic_bulk_modulus_GPa": 205}, "ground_state": {"method": "r²SCAN", "program": "dft", "energy_above_hull_meV_per_atom": 5, "magnetic_order": "antiferromagnetic"}, "notes_on_the_results": {"notes": ["With 2% less and more volume (steps of 0.02 in ln V), and the shape and atoms relaxed, in the same magnetic order, the pressure changes by +4.27 and −3.92 GPa, which is a bulk modulus of 205 GPa. Each 1% of volume changes a by 0.31%, b by 0.42% and c by 0.27%.", "The integral of the spin density's size, which is 0.54 μB per atom, changes by −4.20% when squeezed and by +4.23% when stretched, so d ln m/d ln V is 2.11."]}, "run_times": {"this_property": ["r²SCAN relaxation in a fixed cell, 6 runs (18 atoms, 560 k-points, spin-polarised): from 16 s (1 step) to 28 s (4 steps) on 16 vCPUs (AMD EPYC), summing to 2.1 min."]}}